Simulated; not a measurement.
{"material": "amorphous Cu₉₀Hf₁₀", "nominal_atomic_percent": {"Cu": 90.0, "Hf": 10.0}, "how_its_cells_were_made": "The learned potential PET-MAD-S 1.6 cooled 6 melts of about 100 atoms (starting temperature 1500 to 1900 K) at 13 to 36 K/ps, with its pressure corrected to DFT's, to 45% of their starting temperature, and then to 300 K in a few ps. VASP, in r²SCAN at one k-point, without spin, then relaxed each glass's atoms and volume at 0 K. So fast a quench leaves more disorder than a real glass has, and the composition may really crystallise or unmix.", "cell": "Number 2 of 4. One cell's values scatter about the glass's.", "atoms_in_the_cell": {"Cu": 90, "Hf": 10}, "structure": {"method": "A learned potential's quench, relaxed in r²SCAN by VASP.", "cubic_cell_side_angstrom": 10.828, "positions_angstrom": {"Cu": [[2.89, 3.48, 4.49], [9.37, 7.59, 2.14], [9.53, 10.37, 3.59], [3.68, 1.51, 5.63], [7.25, 2.97, 2.55], [1.34, 0.78, 9.68], [2.76, 9.93, 8.7], [7.49, 3.39, 4.82], [2.91, 2.73, 2.21], [1.24, 10.11, 2.87], [9.1, 3.09, 7.1], [5.19, 2.68, 1.28], [0.6, 4.86, 7.41], [5.16, 8.77, 3.4], [3.34, 9.36, 1.79], [1.67, 9.24, 10.82], [5.7, 1.8, 9.51], [10.47, 7.49, 10.66], [2.21, 5.32, 2.72], [5.65, 4.38, 10.3], [7.0, 7.31, 2.12], [2.02, 6.31, 0.26], [0.07, 1.34, 2.09], [7.39, 9.13, 4.55], [10.33, 6.87, 6.48], [7.46, 2.65, 0.11], [1.78, 0.86, 7.02], [5.9, 0.48, 2.03], [7.19, 3.66, 8.67], [7.97, 1.36, 8.56], [6.38, 4.99, 1.7], [4.57, 4.47, 3.13], [5.45, 8.49, 5.87], [5.99, 6.81, 10.72], [3.64, 8.07, 7.41], [8.49, 9.95, 8.95], [5.32, 2.27, 3.92], [8.69, 5.16, 2.98], [2.53, 3.27, 6.9], [9.47, 2.28, 3.88], [0.25, 0.21, 5.31], [9.39, 3.43, 9.58], [0.01, 9.51, 9.07], [3.81, 6.26, 4.75], [0.13, 6.34, 3.71], [9.82, 1.27, 10.38], [0.33, 2.68, 5.8], [6.99, 10.29, 6.82], [4.54, 10.49, 7.18], [0.97, 7.84, 1.83], [10.28, 0.76, 7.82], [0.09, 5.25, 9.76], [1.79, 7.26, 5.86], [7.21, 4.84, 6.61], [3.67, 1.58, 8.25], [9.44, 3.35, 1.43], [9.12, 7.64, 8.65], [3.05, 5.58, 7.03], [1.68, 1.48, 3.97], [0.28, 8.64, 4.51], [3.56, 4.51, 0.68], [4.95, 4.16, 5.61], [3.76, 8.23, 10.31], [9.59, 4.75, 5.3], [7.43, 0.85, 3.96], [7.58, 7.4, 6.66], [3.75, 0.55, 3.1], [1.31, 4.99, 5.2], [7.1, 0.06, 10.7], [7.67, 9.61, 2.17], [0.66, 2.76, 8.51], [10.8, 5.5, 1.45], [8.91, 7.26, 4.51], [2.22, 0.67, 1.09], [7.97, 8.34, 10.8], [4.7, 3.91, 8.09], [6.96, 6.15, 8.71], [9.14, 5.34, 8.03], [2.45, 7.76, 3.54], [5.67, 9.07, 0.84], [5.3, 6.31, 6.96], [5.46, 10.75, 4.86], [4.3, 10.78, 10.56], [4.16, 6.15, 9.23], [8.5, 1.05, 1.74], [0.52, 3.65, 3.21], [8.74, 1.06, 5.91], [1.13, 9.31, 6.94], [2.44, 4.42, 9.19], [3.42, 2.3, 10.46]], "Hf": [[1.02, 3.21, 0.36], [5.98, 8.78, 8.82], [2.96, 9.73, 5.09], [6.46, 6.21, 4.41], [4.27, 6.81, 1.81], [1.52, 7.22, 8.67], [8.43, 5.62, 0.14], [6.13, 2.0, 6.69], [9.39, 9.34, 6.43], [10.03, 9.87, 0.87]]}}, "density": {"method": "The volume that VASP's r²SCAN gave after the learned potential's quench.", "known_error": "Against 31 measured amorphous metals it was 3% high on average, and its root-mean-square error in a change was 9%.", "g_per_cm3": 9.82}, "resistivity": {"method": "Calculated by the Kubo–Greenwood formula, in r²SCAN without spin, by our plane-wave PAW DFT code, at 500 eV on a shifted 3×3×3 mesh. The formula's delta function is broadened to a half-width of 0.1 eV at 1/e of its height. The conductivity is averaged over the axes. The structure is VASP's relaxed one, with no thermal motion, so the temperature enters only by the Fermi function. Spin–orbit coupling, localisation beyond the cell, and a real sample's impurities, voids and surfaces are left out.", "known_error": "It narrowly missed our bar on 93 measured amorphous metals with under 40% of Mn, Fe and Co. It was about 10% low on average, and the root-mean-square error of the logarithm was 26% (32% among films), against 53% for one constant. By a split made afterwards, the 71 that are based on transition metals give 21% against 28%, with 83% of clearly different pairs in the right order, where our bar is 85%. All ten that measure over 300 µΩ cm came out at 0.4 to 0.7 of that. Only one of the 93 held nitrogen, and none was a boride or phosphide of an early transition metal.", "cautions": ["Some of these results are doubtful; see the notes after them."], "at_300_k_microohm_cm": 86.1, "at_other_broadenings_microohm_cm": {"0.05 eV": 85.3, "0.2 eV": 89.8, "0.4 eV": 99.7}, "notes_on_the_results": {"cautions": ["In this cell, Bragg reflections are stronger than in most of our glasses, and such partial order can lower the resistivity.", "Among the 16 checked alloys that were calculated at under 100 µΩ cm, one constant did nearly as well as this method (27% against 24%), and so good a conductor can need a larger cell."]}}, "density_of_states": {"method": "Our sums over the same levels, in r²SCAN without spin, by our plane-wave PAW DFT code, each broadened by exp(−x²/s²) with s = 0.15 eV, and counting both spins.", "known_error": "It wasn't checked against measurements. A measured Sommerfeld coefficient is larger than the bare one, by the electrons' coupling to vibrations and spins.", "at_the_fermi_level_per_ev_and_atom": 0.4}, "run_times": ["r²SCAN ground state and Kubo–Greenwood sums in our DFT code (100 atoms): 380 s on 16 vCPUs (AMD EPYC)."]}